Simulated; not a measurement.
{"formula": "Mn2RhGa", "space_group": "F-43m", "property": "relaxed structure and formation energy", "method": {"name": "r²SCAN", "program": "dft", "known_error": "On magnetic metals in our tests, it missed measured formation enthalpies by 0.08 eV per atom and volumes by 2% on average. Its competing phases and elements may have used any of our builds. Put on one zero, their energies agreed within 0.13 meV per atom in nine of ten, but about one magnetic run in fifty ended in another state."}, "notes": ["A learned potential took the relaxation's first steps, and DFT finished it. No distortion of lower symmetry was looked for, except any that an order of spins or orbitals brings, so the crystal may be unstable against one.", "The hull is built from a list of measured and predicted phases of these elements, in the same method. Most of those were relaxed by a learned potential and then loosely by DFT, which in a few left the potential's cell as it was.", "In our tests the cohesive energies of 22 transition metals missed by 0.4 eV per atom on average, and a compound carries its elements' errors in proportion.", "The states at the Fermi level are averaged over about 0.1 eV.", "A label such as Mn1 counts that element's sites, in the structure's order.", "The formation energy is relative to antiferromagnetic δ-Mn (lower in r²SCAN than its usual form), fcc Rh and α-Ga.", "Our list of phases has no other structure of this formula, so none was compared.", "The relaxed crystal is itself among the listed phases, one from the Materials Project.", "r²SCAN can give a metal moments that are too large, or that the real one lacks, and can choose the wrong order.", "r²SCAN's large moments on Mn made several metals' volumes over 5% too large in our tests."], "caution": "Some of these results are doubtful; see the notes after them.", "values": {"formation_energy_eV_per_atom": -0.43, "energy_above_hull_meV_per_atom": 4, "cohesive_energy_eV_per_atom": 4.11, "band_gap_eV": 0.0, "states_at_fermi_level_per_eV_per_atom": 0.55, "unenhanced_sommerfeld_coefficient_mJ_per_K2_per_mol_of_atoms": 1.29, "density_g_per_cm3": 8.43, "volume_Å3_per_atom": 13.9, "magnetic_order": "ferrimagnetic", "kind_of_order_is_decided_in_this_method": true, "net_moment_μB_per_formula_unit": 0.67, "dimensions_of_bonding": 3, "is_polar": false, "nearest_neighbours_Å": {"Mn–Mn": 2.62, "Mn–Rh": 2.62, "Rh–Ga": 2.62}, "neighbours": {"Mn1": "4 Mn at 2.62 Å, 4 Ga at 2.62 Å and 6 Rh at 3.03 Å", "Mn2": "4 Rh at 2.62 Å, 4 Mn at 2.62 Å and 6 Ga at 3.03 Å", "Rh": "10 Mn (4 at 2.62 and 6 at 3.03 Å) and 4 Ga at 2.62 Å", "Ga": "4 Rh at 2.62 Å and 10 Mn (4 at 2.62 and 6 at 3.03 Å)"}, "lowest_mixture_of_other_formulas": [{"formula": "Mn3Ga", "space_group": "I4/mmm", "share_of_atoms": 0.429, "formation_energy_eV_per_atom": -0.172, "structure_is_from": "the Materials Project"}, {"formula": "MnRh3Ga2", "space_group": "P-3m1", "share_of_atoms": 0.429, "formation_energy_eV_per_atom": -0.729, "structure_is_by_analogy": true}, {"formula": "Mn3Rh", "space_group": "Pm-3m", "share_of_atoms": 0.143, "formation_energy_eV_per_atom": -0.331, "structure_is_from": "the Materials Project"}], "energy_above_that_mixture_meV_per_atom": 4}, "structure": {"cell": {"a": 6.059}, "sites": [["Mn", "4a", 0, 0, 0], ["Mn", "4c", 0.25, 0.25, 0.25], ["Rh", "4b", 0.5, 0.5, 0.5], ["Ga", "4d", 0.75, 0.75, 0.75]], "relaxed_in": "r²SCAN", "before_relaxation": {"source": "a calculated one from the Alexandria database", "space_group": "F-43m", "cell": {"a": 5.975}, "sites": [["Mn", "4a", 0, 0, 0], ["Mn", "4c", 0.25, 0.25, 0.25], ["Rh", "4b", 0.5, 0.5, 0.5], ["Ga", "4d", 0.75, 0.75, 0.75]]}}, "notes_on_the_results": {"notes": ["In a separate calculation of its elastic constants at 0 K, a strain lowered the structure's energy, so it came out mechanically unstable. These values are for it undistorted."]}, "run_times": {"relaxation_and_ground_state": ["The learned potential PET-OMat, first guess at the structure, which DFT may not use (4 atoms): 13 s on 4 vCPUs (AMD EPYC).", "r²SCAN single point, 8 runs (spin-polarised): from 7 s (4 atoms, 6×6×6 k-mesh) to 30 s (16 atoms, 256 k-points, light settings) on 4 vCPUs (AMD EPYC), summing to 2.0 min.", "r²SCAN single point, 3 runs (spin-polarised): from 16 s (16 atoms, 256 k-points, light settings) to 21 s (8 atoms, 2,048 k-points) on 16 vCPUs (AMD EPYC), summing to 54 s.", "r²SCAN relaxation, 2 runs (4 atoms, 9×9×9 k-mesh, spin-polarised): 13 s (4 steps) and 15 s (5 steps) on 4 vCPUs (AMD EPYC).", "r²SCAN relaxation, 4 runs (spin-polarised): from 10 s to 16 s (both of those: 8 atoms, 392 k-points, 6 steps) on 16 vCPUs (AMD EPYC), summing to 50 s.", "r²SCAN single point (4 atoms, 9×9×9 k-mesh, spin-polarised, light settings): 12 s on 4 vCPUs (AMD EPYC).", "r²SCAN single point with band energies (4 atoms, 16×16×16 k-mesh, bands at 132 k-points, spin-polarised): 29 s on 4 vCPUs (AMD EPYC).", "Together these used 41 vCPU-minutes."]}}